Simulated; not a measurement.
{"formula": "Ba3Fe2WO9", "space_group": "P-3m1", "property": "Bader charges", "method": {"name": "r²SCAN+U (U = 2.5 eV on Fe and 3 eV on W), with Bader's analysis of the density", "program": "our DFT code", "known_error": "In our tests on over 100 crystals, our DFT code's and VASP's mean charges of an element differed by 0.01 e in the median, and by about 0.3 e at most, in perchlorates, where our DFT code's match a calculation with all the electrons."}, "notes": ["A Bader charge is not an oxidation state: in a salt it's usually smaller, and in an alloy it also counts how the atoms share the space.", "Our own script averages the atoms' charges, and gives any maximum of the density on a bond between two like atoms of a non-metal or metalloid to those atoms.", "The values leave out spin–orbit coupling.", "The remaining notes are on the crystal's structure and ground state.", "In our tests on oxides, the gap in r²SCAN with a U missed measured ones by 0.5 eV on average, and was about as often too wide as too narrow.", "r²SCAN+U can choose the wrong magnetic order, or give one to a crystal that really has none."], "structure": {"cell": {"a": 5.712, "c": 7.024}, "sites": [["Ba", "1a", 0, 0, 0], ["Ba", "2d", "1/3", "2/3", 0.3281], ["Fe", "2d", "1/3", "2/3", 0.8524], ["W", "1b", 0, 0, 0.5], ["O", "3e", 0.5, 0, 0], ["O", "6i", 0.1598, 0.8402, 0.6579]], "relaxed_in": "r²SCAN+U (U = 2.5 eV on Fe and 3 eV on W)", "starting_structure": "a calculated one from the Alexandria database"}, "values": {"mean_charges_e": {"Ba": 1.59, "Fe": 1.89, "W": 3.14, "O": -1.3}, "mean_basin_volumes_Å3": {"Ba": 20.8, "Fe": 7.8, "W": 8.4, "O": 12.4}}, "ground_state": {"method": "r²SCAN+U", "program": "our DFT code", "energy_above_hull_meV_per_atom": 0, "magnetic_order": "antiferromagnetic"}, "run_times": {"this_property": ["Our DFT code, r²SCAN+U single point with Bader charges (15 atoms, 243 k-points, spin-polarised): 27 s on 16 vCPUs (AMD EPYC)."]}}